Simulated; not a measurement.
{"subject": "Diffusion of one Re adatom on bare TaC(100)", "series": ["Adatoms on bare TaC(100), in which the adatom changes", "Re adatoms on bare faces of compounds and semiconductors, in which the substrate changes"], "substrate": "The cell has Ta₃₆C₃₆ and one adatom, in 9.45 × 9.45 Å at 90°, and is 22.2 Å high. The slab was cut from the bulk crystal, with 4 atomic layers. The lowest 2 are held at the bulk's places. Its lattice constants are r²SCAN+rVV10's. The clean slab was relaxed in each semilocal method, also from one random shake, which found nothing lower by over 0.02 eV.", "method": {"r²SCAN+rVV10": "Plane-wave PAW in the DFT code, with a cutoff of 450 eV (the middle of a smooth one), 4 × 4 k-points shifted off Γ, Gaussian smearing of 0.15 eV extrapolated to zero, and a dipole correction. Spin is collinear, with a free moment. Each site and saddle is converged to 0.03 eV/Å on DFT's own forces, and each saddle's DFT curvature along its path is negative or nearly zero, unless a doubt says otherwise. Forces had an SCF tolerance of 1e-6 eV an atom, which is looser than the default. Each energy had the default, and the program's search for lower electronic states.", "rev-vdW-DF2": "Converged in the same way in the same cell, with a cutoff of 420 eV. Its points began at r²SCAN+rVV10's, and it had no search of its own for other sites or paths.", "RPBE": "Converged in the same way in the same cell, with a cutoff of 420 eV. Its points began at r²SCAN+rVV10's, and it had no search of its own for other sites or paths.", "search": "The learned potential PET-MAD-S v1.6.0, corrected to this case's 27 r²SCAN+rVV10 points, proposed the structures. From 6 unlike places it found 3 sites and traced 6 paths between sites. Exchange with the surface's atoms isn't covered. Every energy here is DFT's, but which sites a saddle joins, and the stability of each point in other directions, rest on that corrected potential.", "left_out": "The energies have no zero-point or thermal part, and no spin–orbit coupling. The cell is neutral, and the surface has no defects but those named."}, "known_errors": ["Against 87 measured barriers on flat faces, mostly of metals, r²SCAN+rVV10's median error is 26% (0.08 eV), more often too high than too low, which misses our mark of 20%. Between cases that share an adatom or a substrate and differ by over 0.1 eV, it has the right order in 169 of 186 pairs, with a mean error of 47% of the mean difference. The measurements have errors too, and those of different laboratories sometimes differ severalfold. Only 9 of them aren't on metals (Ge(001), Si(001), TiO2(110), graphene), and there the median error is 31% (0.09 eV), or 26% in PBEsol.", "Against 26 measured adsorption energies of metal atoms, nearly all on metals, r²SCAN+rVV10's median error is 26% (0.53 eV; always guessing the measured median gives 15%), and it binds too strongly in 21. That misses our mark of 10%.", "A harder search from other starts, begun on another potential, was made for 19 random cases of this sort (4 slower ones, on the less symmetric faces above all, had not ended, and may do worse). It changed 1 of 18 barriers by over 0.03 eV (+0.12 eV), and 3 more had a value in only one of the searches. Rearranged structures are only met by chance, and it met one over 0.1 eV below the usual search's lowest in 4 of those cases. In one its lowest site was 0.1 eV (3%) lower.", "Thicker or wider slabs of this sort weren't tried with an adatom."], "meanings": "An adsorption energy is from the clean slab and the free atom, and is negative where the atom binds. A barrier for hopping is the highest saddle on the lowest route that was found from the adatom's lowest site to a copy of it, less that site's energy. A structure counts as rearranged, and not as a site, if an atom of the slab has left its place, or if the adatom lies over 2 Å below where it would touch the slab from above (by covalent radii).", "energies_eV": {"barrier for hopping, in the easiest direction": {"r²SCAN+rVV10": 0.389, "rev-vdW-DF2": 0.256, "RPBE": 0.321}, "adsorption energy": {"r²SCAN+rVV10": -4.267, "rev-vdW-DF2": -4.549, "RPBE": -3.586}}, "agreement_between_methods": ["The barrier for hopping spans 0.133 eV among these 3 methods, or 41% of their mean size.", "The adsorption energy spans 0.963 eV among these 3 methods, or 23% of their mean size.", "They agree on the sign of each energy that more than one of them gives."], "rates_per_second": {"about": "At 25, 100, 250 and 400 °C, for crossing one copy of that saddle from the site that its barrier counts from, by transition-state theory with no tunnelling or recrossing. Every method takes r²SCAN+rVV10's prefactors, which treat the adatom alone, on a held slab, as a quantum harmonic oscillator. The prefactors haven't been checked against measurements, and an error of 0.1 eV in a barrier changes a rate 49-fold at 25 °C and 5.6-fold at 400 °C.", "hopping, in the easiest direction": {"prefactor": "6.8e11, 6.8e11, 6.8e11, 6.8e11 (from vibrations of 1.4, 1.4 and 6.2 THz at the site, and 3.3 and 5.4 THz across the saddle)", "r²SCAN+rVV10": "1.8e5, 3.8e6, 1.2e8, 8.4e8", "rev-vdW-DF2": "3.2e7, 2.4e8, 2.3e9, 8.3e9", "RPBE": "2.6e6, 3.2e7, 5.5e8, 2.7e9", "fastest_over_slowest": "1.8e2, 63, 19, 9.9"}}, "routes_in_r²SCAN+rVV10": {"barrier for hopping, in the easiest direction": "Routes of this height span the whole plane. On the corrected potential one of them has 3 moves, of 1.6, 0.0 and 1.6 Å, and advances by (0.0, 3.2) Å. A move of under 0.3 Å is the surface's own rearrangement, such as a dimer's flip."}, "sites_and_saddles_in_r²SCAN+rVV10": {"lowest site": {"nearest_neighbours_A": "1 C at 1.87, 4 Ta at 2.91", "height_over_the_clean_slab's_outermost_atom_A": 1.71, "most_displaced_atom_of_the_slab": "C, by 0.16 Å", "adatom's_Bader_charge_e": -0.28, "adatom's_Hirshfeld_moment_muB": 1.53, "cell's_moment_muB": 1.03, "change_in_the_work_function_eV": -0.16, "atoms_around_the_adatom_A": "Re 0.00 0.00 0.00; C 0.00 0.00 -1.87; Ta -1.61 1.61 -1.81; Ta -1.61 -1.62 -1.81; Ta 1.62 1.61 -1.81; Ta 1.62 -1.62 -1.81; C 0.00 3.16 -1.72; C -3.16 0.00 -1.72; C 0.00 -3.17 -1.72; C 3.17 0.00 -1.72; Ta 0.00 0.00 -3.92"}, "saddle of the hop": {"energy_over_the_lowest_site_eV": 0.389, "nearest_neighbours_A": "1 C at 1.95, 2 Ta at 2.49, 1 C at 2.49", "height_over_the_clean_slab's_outermost_atom_A": 1.64, "most_displaced_atom_of_the_slab": "Ta, by 0.15 Å", "adatom's_Bader_charge_e": -0.09, "adatom's_Hirshfeld_moment_muB": 0.82, "cell's_moment_muB": 0.47, "change_in_the_work_function_eV": 0.0, "adatom's_rough_share_of_the_motion_along_the_path": 0.78, "atoms_around_the_adatom_A": "Re 0.00 0.00 0.00; C -1.18 0.00 -1.55; Ta 0.41 -1.71 -1.76; C 1.94 0.00 -1.56; Ta 0.41 1.71 -1.76; Ta -2.81 -1.61 -1.79; Ta -2.81 1.61 -1.79; C -1.20 -3.17 -1.66; C -1.20 3.18 -1.66; Ta -1.16 0.00 -3.83; C 1.98 -3.18 -1.66; C 1.98 3.18 -1.66"}, "other site 1": {"energy_over_the_lowest_site_eV": 0.258, "nearest_neighbours_A": "1 C at 1.92, 1 C at 2.17, 2 Ta at 2.48", "height_over_the_clean_slab's_outermost_atom_A": 1.65, "most_displaced_atom_of_the_slab": "C, by 0.66 Å", "adatom's_Bader_charge_e": 0.08, "adatom's_Hirshfeld_moment_muB": 0.52, "cell's_moment_muB": 0.45, "change_in_the_work_function_eV": -0.08, "atoms_around_the_adatom_A": "Re 0.00 0.00 0.00; C -1.64 0.00 -0.99; C 1.54 0.00 -1.53; Ta 0.04 -1.74 -1.77; Ta 0.04 1.74 -1.77; C -1.57 -3.18 -1.68; C -1.58 3.18 -1.68; C 1.59 -3.18 -1.66; C 1.59 3.18 -1.66; Ta -3.17 1.58 -1.79; Ta -3.17 -1.58 -1.79; Ta 3.19 1.57 -1.81; Ta 3.19 -1.57 -1.81; Ta 1.51 0.00 -3.84"}}, "clean_surface": {"work_function_eV": {"r²SCAN+rVV10": 3.59, "rev-vdW-DF2": 3.88, "RPBE": 3.41}, "top_layer's_d_band_centre_from_the_Fermi_level_eV": {"r²SCAN+rVV10": {"Ta": 0.7}}}, "free_atom": {"moment_muB": {"r²SCAN+rVV10": 5.0, "rev-vdW-DF2": 5.0, "RPBE": 5.0}}, "notes_on_the_results": {"doubts": ["The methods give the adatom unlike spins at its lowest site, with 1.5 μB in r²SCAN+rVV10, 0.0 μB in rev-vdW-DF2 and 1.0 μB in RPBE."]}, "run_times": ["r²SCAN+rVV10 relaxation of a clean slab (72 atoms): 499 s on 16 vCPUs (AMD EPYC).", "search for sites and paths on the learned potential PET-MAD-S v1.6.0 (73 atoms): 49 s on 8 vCPUs (Intel Xeon).", "r²SCAN+rVV10 single points that steer the search in the DFT code, 3 runs (73 atoms): 13 to 23 s each on one H100.", "search for sites and paths on the learned potential PET-MAD-S v1.6.0, corrected to the DFT points so far, 5 runs (73 atoms): 104 to 189 s each on 8 vCPUs (AMD EPYC, Intel Xeon).", "r²SCAN+rVV10 points that settle a minimum, and its search for lower states, in the DFT code, 2 runs (73 atoms): 66 to 135 s each on one H100.", "r²SCAN+rVV10 points that settle a saddle, and its search for lower states, in the DFT code, 3 runs (73 atoms): 70 to 83 s each on one H100.", "r²SCAN+rVV10 single point of a clean slab, with the search for lower states, in the DFT code (72 atoms): 606 s on 16 vCPUs (Intel Xeon).", "r²SCAN+rVV10 states of a free atom in the DFT code (1 atoms): 34 s on 8 vCPUs (AMD EPYC).", "r²SCAN+rVV10 single points for the adatom's vibrations in the DFT code, 2 runs (73 atoms): 50 to 58 s each on one H100.", "rev-vdW-DF2 relaxation of a clean slab, 2 runs (72 atoms): 44 to 298 s each on 16 vCPUs (AMD EPYC).", "rev-vdW-DF2 single point of a clean slab, with the search for lower states, in the DFT code (72 atoms): 289 s on 16 vCPUs (AMD EPYC).", "rev-vdW-DF2 states of a free atom in the DFT code (1 atoms): 17 s on 8 vCPUs (AMD EPYC).", "rev-vdW-DF2 points that settle a minimum, and its search for lower states, in the DFT code, 2 runs (73 atoms): 50 to 94 s each on one H100.", "rev-vdW-DF2 points that settle a saddle, and its search for lower states, in the DFT code (73 atoms): 60 s on one H100.", "RPBE relaxation of a clean slab, 2 runs (72 atoms): 25 to 300 s each on 16 vCPUs (AMD EPYC).", "RPBE single point of a clean slab, with the search for lower states, in the DFT code (72 atoms): 260 s on 16 vCPUs (AMD EPYC).", "RPBE states of a free atom in the DFT code (1 atoms): 10 s on 8 vCPUs (AMD EPYC).", "RPBE points that settle a minimum, and its search for lower states, in the DFT code, 2 runs (73 atoms): 30 to 60 s each on one H100.", "RPBE points that settle a saddle, and its search for lower states, in the DFT code (73 atoms): 77 s on one H100."]}